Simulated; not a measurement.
{"material": "A free film of polar orthorhombic (Pca2₁) ZrO2 with (110) faces, 8 layers of cations thick, at its crystal's own lattice, with 5 × (H2O taken up) on each face of the cell", "series": ["A free film of polar orthorhombic (Pca2₁) ZrO2 with (110) faces, 8 layers of cations thick, at its crystal's own lattice, with both faces ended alike. What changes is the ending.", "A free film of a compound in the phase polar orthorhombic (Pca2₁) with (110) faces, 8 layers of cations thick, at its crystal's own lattice, with 5 × (H2O taken up) on each face of the cell. What changes is the compound.", "A free film of ZrO2 with faces that come from the fluorite cube's {110}, 8 layers of cations thick, at its crystal's own lattice, with 5 × (H2O taken up) on each face of the cell. What changes is the phase and its face.", "A free film of polar orthorhombic (Pca2₁) ZrO2 with (110) faces, 8 layers of cations thick, at its crystal's own lattice, with n × (H2O taken up) on each face of the cell. What changes is the number n."], "method": "Plane-wave PAW DFT in VASP 6.6.1, with static nuclei and a 600 eV cutoff, on a neutral periodic film of Zr16O42H20 with 14 Å of vacuum and a dipole correction. It was cut from the crystal's r²SCAN+rVV10 structure (indexed on a cell of 5.273, 5.062 and 5.085 Å at 90.0°, 90.0° and 90.0°), with a face of 5.085 × 7.310 Å at 90.0°. Energies are on a 2×1 k-mesh that is shifted off Γ. Levels are on a 2×2 one with Γ, which can miss a band's edge, and so are HSE06's energies, as differences from r²SCAN+rVV10's. One-shot HSE06 is HSE06's energy and levels on r²SCAN+rVV10's orbitals, without self-consistency. There is no vibrational energy, substrate or electrode. The learned potential PET-MAD, with an electrostatic term of ours, relaxed 928 arrangements of a face on 1 cut of the crystal, with the inside held, and then 48 whole films. It also relaxed 1 start made from the forms that like films take at another thickness or strain, in a smaller cell or in a like compound. With steps from PET-MAD, r²SCAN+rVV10 relaxed 6 structures, and this is the lowest that keeps the phase. The others ended +0.01, +0.03, +0.15, +0.16 and +0.17 eV from it. No larger cell was searched, and no other phase unless this film or a like one fell into it. Every atom was free, with no symmetry. The other functionals' values are single points on that structure and on its crystal's. By our own marks, a film keeps its phase if at most a twentieth of its middle layers' bonds break, as few are new, and as vectors they lie within 0.35 Å of the crystal's on average. A bond that moves by over 1.2 Å counts as broken.", "known_errors": ["r²SCAN+rVV10's adsorption energies of water, with no vibrations, against 10 heats measured on oxides' powders: 39% off on average (our mark is 25%), and 10 are too large in size; the changes between them are 59% off (mark 50%), and 26 of 33 go the right way. This missed our marks.", "r²SCAN+rVV10's adsorption energies of water and ammonia, with no vibrations, against 6 from thermal desorption off single faces of TiO2 and MgO: 24% off on average (our mark is 25%), and 5 are too large in size; the changes between them are 40% off (mark 50%), and 6 of 6 go the right way. This met our marks.", "r²SCAN+rVV10's surface energies with water, against 7 measured on powders: 62% off on average (our mark is 25%), and 0 are too large in size; the changes between them are 92% off (mark 50%), and 13 of 17 go the right way. This missed our marks.", "The crystals' ionisation energies in HSE06, one-shot or self-consistent, against 9 from photoemission on oxides and GaN: 7% off on average (our mark is 10%), and 3 are too large in size; the changes between them are 71% off (mark 50%), and 24 of 27 go the right way. This missed our marks.", "A search with twice the effort, from another seed, found a lower form, by over 0.02 J/m², in 3 of 34 films with an ending or moved ions that keep their phase. The largest gain was 0.09 J/m², or 8% of their mean surface energy.", "The records give the forms so found, but a film with no such start may have missed as much.", "With hydrogen on the faces, the levels depend on which of several nearly tied arrangements is lowest. In 33 of our first 94 watered films with several forms, those within 0.1 eV of each other differed by over 0.5 eV in the vacuum's step, and by up to 1.9 eV, or 30% of an ionisation energy.", "In PBEsol, Quantum ESPRESSO's energies for each area differ from VASP's by 1.1% on average, in 82 of our bare films.", "On average over the 319 of our bare ZrO2 films that had both, one-shot HSE06 differs from self-consistent HSE06 by 0.2% in the energy for each area, +0.05 eV (+0.6%) in the ionisation energy and +0.12 eV (+2.4%) in the gap."], "doubts": ["Some of these results are doubtful; see the notes after them."], "thickness_at_the_crystal's_density_nm": 1.46, "r²SCAN+rVV10_phase": "Of the 78 bonds that its middle has as cut, it has broken 0, and it has made 0 new. As vectors they lie 0.05 Å from the crystal's. The coordination there is 6.7. So it keeps its phase.", "energies": {"about": "The film's energy over that of its crystal and the gases, for the area of its two faces, so it's their mean. The cell takes up 10 H2O, as free molecules at 0 K.", "surface_energy_J_per_m2": {"r²SCAN+rVV10": -0.945, "r²SCAN": -0.894, "PBEsol": -1.002, "LDA": -1.584, "one-shot HSE06": -0.685}, "the_compound's_usual_phase": "monoclinic (P2₁/c)", "the_film's_energy_over_that_phase's_crystal_and_the_gases_meV_per_cation": {"r²SCAN+rVV10": -239.2, "r²SCAN": -209.4, "PBEsol": -238.2, "LDA": -419.3, "one-shot HSE06": -136.4}, "its_own_crystal's_part_of_that_meV_per_cation": {"r²SCAN+rVV10": 34.8, "r²SCAN": 50.0, "PBEsol": 52.3, "LDA": 40.1, "one-shot HSE06": 62.4}, "coverage": "13.45 × (H2O taken up) per nm²", "energy_of_the_change_from_the_bare_film_eV": {"for": "each (H2O taken up)", "r²SCAN+rVV10": -1.313, "r²SCAN": -1.182, "PBEsol": -1.173, "LDA": -1.534, "one-shot HSE06": -1.029, "methods_agree_on_the_sign": "yes"}}, "r²SCAN+rVV10_stress": {"about": "The film's stress beyond its crystal's, as the mean of its two faces. It's positive where a face would shrink, and x is along the cell's first axis.", "surface_stress_N_per_m": {"xx": -0.76, "yy": -1.19, "xy": 0.0}}, "r²SCAN+rVV10_polarisation": {"cations'_mean_shift_against_the_anions_along_x_y_and_the_normal_A": {"in_the_crystal": [-0.289, 0.0, 0.0], "in_the_film's_middle": [-0.275, 0.0, 0.0]}, "about_that_shift": "The film's is the crystal's, plus the mean change in each middle cation's offset from the centre of the 8 anions that are its nearest in the unstrained crystal.", "that_shift_in_the_middle_along_the_crystal's_as_percent_of_it": 95}, "levels_eV": {"the_top's_vacuum_over_the_bottom's": {"r²SCAN+rVV10": -0.01, "r²SCAN": -0.01, "PBEsol": 0.0, "LDA": 0.0}, "about_the_edges": "Against the vacuum beside each face. The film's own edges are its last filled and first empty levels, wherever in the film they lie. The crystal's edges are those of the bulk, placed by the mean potential at the middle layers' cations, so they leave out surface states and confinement.", "the_film's_own_edges": {"r²SCAN+rVV10": {"top": {"ionisation_energy": 5.83, "electron_affinity": 1.28}, "bottom": {"ionisation_energy": 5.84, "electron_affinity": 1.3}, "gap": 4.54}, "one-shot HSE06": {"top": {"ionisation_energy": 6.58, "electron_affinity": 0.81}, "bottom": {"ionisation_energy": 6.59, "electron_affinity": 0.82}, "gap": 5.77}}, "the_crystal's_edges": {"r²SCAN+rVV10": {"top": {"ionisation_energy": 5.75, "electron_affinity": 1.37}, "bottom": {"ionisation_energy": 5.77, "electron_affinity": 1.38}, "gap": 4.38}, "one-shot HSE06": {"top": {"ionisation_energy": 6.5, "electron_affinity": 0.89}, "bottom": {"ionisation_energy": 6.51, "electron_affinity": 0.9}, "gap": 5.61}}, "change_in_the_crystal's_ionisation_energy_from_the_bare_film_as_the_faces'_mean": {"r²SCAN+rVV10": -0.35, "one-shot HSE06": -0.35, "methods_agree_on_the_sign": "yes"}}, "r²SCAN+rVV10_structure": {"about": "Coordinations are Hoppe's effective ones, with their weighted bond lengths. An anion's charge is Bader's, with its hydrogens'. A face's anions are those down to 1.2 Å under its outer layer of cations.", "space_group_within_0.05_A": "P1", "its_cut_leaves_two_like_faces": true, "the_crystal": {"coordination": 6.8, "bond_A": 2.148, "bader_charge_e": 2.68, "anions": ["4 O on 3 cations at 2.12 Å, -1.33 e", "4 O on 4 cations at 2.19 Å, -1.35 e"]}, "layers_of_cations_from_the_top": {"coordination": [6.8, 6.5, 6.8, 6.7, 6.7, 6.7, 6.5, 6.8], "bond_A": [2.145, 2.137, 2.146, 2.144, 2.144, 2.146, 2.137, 2.145], "bader_charge_e": [2.71, 2.68, 2.68, 2.68, 2.68, 2.68, 2.68, 2.71]}, "spacings_between_them_A": [1.63, 2.031, 1.623, 2.037, 1.623, 2.031, 1.63], "their_changes_from_the_crystal's_percent": [1.8, -1.0, 1.4, -0.7, 1.4, -1.0, 1.8], "each_face's_anions_and_any_foreign_ones_inside": {"top": ["3 O on 3 cations at 2.10 Å, -1.32 e", "2 OH on 1 cation at 2.13 Å, -0.69 e", "1 OH on 2 cations at 2.20 Å, -0.70 e", "1 OH on 3 cations at 2.26 Å, -0.69 e", "2 OH2 on 0 cations, -0.01 e", "1 OH2 on 1 cation at 2.22 Å, -0.01 e"], "bottom": ["3 O on 3 cations at 2.10 Å, -1.32 e", "2 OH on 1 cation at 2.13 Å, -0.69 e", "1 OH on 2 cations at 2.20 Å, -0.70 e", "1 OH on 3 cations at 2.26 Å, -0.69 e", "2 OH2 on 0 cations, -0.01 e", "1 OH2 on 1 cation at 2.22 Å, -0.01 e"]}, "cell_A": [[5.085, 0.0, 0.0], [0.0, 7.31, 0.0], [0.0, 0.0, 35.8]], "fractional_positions": {"H": "0.7335 0.0442 0.8042; 0.7479 0.1200 0.7621; 0.5650 0.8763 0.7498; 0.1345 0.5781 0.7480; 0.9523 0.8695 0.7470; 0.0478 0.3794 0.7434; 0.5691 0.3351 0.7418; 0.3052 0.8116 0.7263; 0.3676 0.5004 0.7071; 0.1314 0.0511 0.7030; 0.6306 0.1948 0.2968; 0.8673 0.7456 0.2928; 0.8049 0.4341 0.2736; 0.0687 0.9107 0.2581; 0.5475 0.8669 0.2565; 0.4513 0.3775 0.2528; 0.6347 0.6683 0.2517; 0.0651 0.3687 0.2503; 0.2464 0.1262 0.2376; 0.2177 0.2025 0.1958", "O": "0.7576 0.0069 0.7787; 0.2019 0.4540 0.7495; 0.7180 0.2671 0.7321; 0.5067 0.7990 0.7290; 0.0199 0.8209 0.7236; 0.4805 0.5153 0.6849; 0.1290 0.1485 0.6845; 0.9689 0.5106 0.6732; 0.6166 0.0085 0.6625; 0.1049 0.8094 0.6476; 0.5025 0.3046 0.6252; 0.5939 0.6896 0.6237; 0.0028 0.2686 0.6219; 0.5021 0.0078 0.5825; 0.0950 0.6042 0.5815; 0.0014 0.9826 0.5777; 0.6005 0.4869 0.5582; 0.1045 0.2815 0.5441; 0.4961 0.7817 0.5241; 0.6051 0.1609 0.5207; 0.9960 0.7594 0.5196; 0.4961 0.4866 0.4803; 0.1051 0.0851 0.4792; 0.9961 0.4643 0.4758; 0.6046 0.9645 0.4558; 0.1002 0.7591 0.4416; 0.5012 0.2634 0.4221; 0.5948 0.6417 0.4183; 0.0018 0.2380 0.4174; 0.5028 0.9774 0.3780; 0.0936 0.5560 0.3762; 0.0024 0.9412 0.3746; 0.6051 0.4364 0.3522; 0.1165 0.2373 0.3373; 0.4689 0.7353 0.3267; 0.6288 0.0973 0.3154; 0.9804 0.7306 0.3150; 0.5192 0.4247 0.2762; 0.0063 0.4467 0.2710; 0.2176 0.9788 0.2678; 0.7019 0.7926 0.2504; 0.2558 0.2391 0.2210", "Zr": "0.7548 0.7540 0.6787; 0.7495 0.2754 0.6733; 0.2424 0.5317 0.6317; 0.2590 0.0444 0.6292; 0.7499 0.2406 0.5752; 0.7434 0.7561 0.5722; 0.2456 0.0115 0.5301; 0.2456 0.5274 0.5267; 0.7456 0.7185 0.4732; 0.7454 0.2345 0.4698; 0.2433 0.4897 0.4277; 0.2498 0.0054 0.4246; 0.7589 0.2014 0.3707; 0.7423 0.7143 0.3682; 0.2495 0.9705 0.3265; 0.2546 0.4919 0.3212"}}, "notes_on_the_results": {"doubts": ["Some of its molecules are on no cation, and can turn at little cost, so its levels and the vacuum's step are those of just one of many nearly tied arrangements."]}, "run_times": ["a crystal's r²SCAN+rVV10 relaxation in VASP, with steps from PET-MAD, 2 runs (12 atoms): 274 to 1,361 s each on 16 vCPUs (AMD EPYC).", "a search of the faces with the learned potential PET-MAD, 5 runs (48 to 78 atoms): 100 to 1,180 s each on 16 vCPUs (AMD EPYC, Intel Xeon).", "a film's r²SCAN+rVV10 relaxation in VASP, with steps from PET-MAD, 7 runs (48 to 78 atoms): 347 to 1,435 s each on 16 vCPUs (AMD EPYC, Intel Xeon).", "relaxations with the learned potential PET-MAD, 5 runs (48 to 78 atoms): 34 to 105 s each on 8 vCPUs (AMD EPYC, Intel Xeon).", "a film's single points in VASP, in r²SCAN+rVV10, r²SCAN, PBEsol and the LDA, with Bader's charges by critic2, 2 runs (48 to 78 atoms): 791 to 1,242 s each on 16 vCPUs (AMD EPYC).", "a film's one-shot HSE06 single point in VASP, after one in r²SCAN+rVV10, 2 runs (48 to 78 atoms): 756 to 1,484 s each on 16 vCPUs (AMD EPYC).", "a crystal's single points in VASP, in r²SCAN+rVV10, r²SCAN, PBEsol and the LDA, with Bader's charges by critic2 (12 atoms): 159 s on 8 vCPUs (AMD EPYC).", "a crystal's one-shot HSE06 single point in VASP, after one in r²SCAN+rVV10, 3 runs (12 atoms): 171 to 278 s each on 8 vCPUs (AMD EPYC).", "a crystal's single points in VASP, in r²SCAN+rVV10, r²SCAN, PBEsol and the LDA, with Bader's charges by critic2, 2 runs (12 atoms): 179 to 240 s each on 16 vCPUs (AMD EPYC).", "a film's HSE06 single point in VASP, after one in r²SCAN+rVV10 (48 atoms): 3,651 s on 32 vCPUs (AMD EPYC).", "a crystal's HSE06 single point in VASP, after one in r²SCAN+rVV10 (12 atoms): 888 s on 32 vCPUs (AMD EPYC).", "a molecule's r²SCAN+rVV10 relaxation in VASP, and its single points in the other functionals (3 atoms): 457 s on 16 vCPUs (AMD EPYC)."]}